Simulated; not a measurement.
{"formula": "Li3BO3", "space_group": "P2_1/c", "property": "point defect", "of": {"defect": "Be on B's site"}, "method": {"name": "r²SCAN supercell at one k-point, searched from several starting structures in PBEsol, corrected for its size, and set against HSE06's band edges", "program": "VASP 6.6.1, with our DFT code for the band edges and the permittivity, and pydefect 0.10.1 for the correction", "known_error": "Twenty-four acceptors' levels were 0.26 eV from measured ones on average, and mostly too deep, and localised holes were up to 0.8 eV too deep; formation energies were 0.5 eV off for Schottky and Frenkel pairs, nearly all in halides, and a like calculation of neutral oxygen vacancies was 0.8 eV off."}, "notes": ["Charges from +1 to −1 were calculated, in a supercell of 112 atoms whose images lie 9.5 Å apart. There, at one mean-value k-point, away from Γ, VASP relaxed nine defect structures with PBEsol, and then, with r²SCAN, the best at each charge that the defect held. A relaxation stops, often at its first step in the second functional, once it is predicted to gain under 4 meV more in the first or 8 meV in the second, and that gain is counted. One that runs out of steps may have up to 50 meV left. The size correction (after Kumagai and Oba) uses a static permittivity of 5.3 to 8.5 by axis.", "The remaining notes are on the crystal's structure and ground state.", "The gap in r²SCAN is typically 20 to 30% too narrow, by our tests."], "caution": "Some of these results are doubtful; see the notes after them.", "structure": {"cell": {"a": 3.24, "b": 9.143, "c": 8.272, "beta": 101}, "sites": [["Li", "4e", 0.0087, 0.2324, 0.4826], ["Li", "4e", 0.2239, 0.0231, 0.8879], ["Li", "4e", 0.4076, 0.5729, 0.8671], ["B", "4e", 0.302, 0.1861, 0.2458], ["O", "4e", 0.1363, 0.1736, 0.7215], ["O", "4e", 0.2725, 0.0935, 0.1118], ["O", "4e", 0.4728, 0.1375, 0.4015]], "relaxed_in": "r²SCAN", "starting_structure": "a measured one from the Crystallography Open Database"}, "values": {"host_band_gap_eV": 7.27, "stable_charges": [0, -1], "further_charges_may_be_stable": true, "transition_levels": [{"charges": "0/-1", "above_valence_band_eV": 2.47, "below_conduction_band_eV": 4.8, "kind": "hole localised at the defect"}], "formation_energy_with_fermi_level_at_valence_band_top_eV": {"+1": 0.82, "0": 0.77, "-1": 3.23}, "formation_energy_with_fermi_level_in_mid_gap_eV": -0.4, "growth_for_these_energies": {"favours_the_defect": "most", "chemical_potentials_from_elements_at_0_K_eV": {"Be": -4.9, "B": -6.37}, "in_equilibrium_with": ["O₂ gas at 1000 K and 1 bar", "solid Li₂O from the Materials Project", "solid Li₂BeO₂ from our own calculations"]}, "unpaired_electrons": {"0": 1, "-1": 0}, "capture_of_a_carrier": {"charge_before": 0, "captures": "electron", "zero_phonon_line_eV": 4.8, "relaxation_energy_eV": 1.55, "mean_phonon_energy_meV": 82, "huang_rhys_factor": 18.9, "classical_barrier_to_nonradiative_capture_eV": 1.71, "emission_peak_if_radiative_eV": 3.26, "emission_width_at_300_K_eV": 0.87}}, "ground_state": {"method": "r²SCAN", "program": "our DFT code", "energy_above_hull_meV_per_atom": 0, "magnetic_order": "none"}, "notes_on_the_results": {"notes": ["Aligned by the mean electrostatic potential, HSE06's valence-band top lies 0.88 eV below r²SCAN's, and its conduction-band bottom 0.26 eV above r²SCAN's, whose gap is 6.13 eV with the supercell's settings. Unless it is said below, a deep level stays put while those edges move, so its depth changes by that edge's shift.", "At the level (0/−1) the hole is localised on a pair of O that were 2.65 Å apart. Its energy is taken from the orbital that it empties, in the distorted cell with that orbital filled, since r²SCAN would spread it out, and moves with the valence-band top from r²SCAN to HSE06. It isn't known whether the defect can turn positive, since no starting structure put a second hole into the first one's distortion.", "At a charge of −1, it has 3 O at 1.52 to 1.55 Å, where B had 3 O at 1.38 Å. At a charge of 0 the defect has the localised hole. It is shared by two O, which close from 2.65 to 2.37 Å and hold 51% and 37% of its orbital.", "At a charge of +1 it or the atoms near it can rearrange, but the best such structure that was found misses being stable by 0.06 eV where it comes nearest: it has 4 O at 1.50 to 1.67 Å, where B had 3 O at 1.38 Å, and lies 0.8 Å off the site, and 2 O atoms have moved 0.7 to 0.8 Å off their sites, and two O have formed a bond of 1.53 Å.", "At a charge of 0 the defect can capture an electron from the conduction-band bottom, which frees 4.80 eV. The atoms then move, by 1.9 amu^½ Å in mass-weighted distance, and give 1.55 eV to phonons, so the emission peaks at 3.26 eV. Of that relaxation, 0.47 eV is the correction for the cell's size, mostly for the ions' polarisation beyond it. The motion and its forces are only those within the cell. By the forces that set off that motion, the phonons' mean energy is 82 meV, and so the Huang–Rhys factor is 19. That makes the band 0.84 eV wide at half its height in the cold, and 0.87 eV at 300 K. The two states' parabolas cross 1.7 eV up, which is the classical barrier to capture without light. Any error in HSE06's gap passes into these energies. Stiff modes rule the phonons' mean energy, so the Huang–Rhys factor is a lower bound. The electron is taken from its band's edge, though by this method it first traps itself in this crystal, by 1.02 eV, which would lower the zero-phonon line by as much. In our tests in GaN, this method's emission peaks were 0.15 to 0.9 eV too low.", "By this method a hole also traps itself in the perfect crystal, by 0.97 eV, so no more than the rest of its depth binds it to the defect.", "O₂ is taken as no richer than at 1000 K and 1 bar, and all else is at 0 K. With the Fermi level less than 4.04 eV below the conduction-band bottom its energy is below zero, so it would form until it had pushed the Fermi level back.", "Only the nearest neighbours are listed, so longer bonds may be left out. HSE06 often makes so wide a gap too narrow, by a few tenths of an eV or, in the widest, by over 2 eV, so levels may lie further from one edge or both than is given, and one just inside the true gap may be missed. The edges' error also passes into the formation energies of charged states, and of those with a shallow or localised carrier."]}, "run_times": {"this_property": ["Our DFT code, r²SCAN single point (28 atoms, 48 k-points): 10 s on 4 vCPUs (AMD EPYC).", "Our DFT code, HSE06 single point (28 atoms, 20 k-points): 38 s on 16 vCPUs (AMD EPYC).", "Our DFT code, r²SCAN single point with band energies (28 atoms, 108 k-points, bands at 4 k-points): 7 s on 16 vCPUs (AMD EPYC).", "Our DFT code, r²SCAN DFPT Γ-point phonons, permittivity and Born charges with their ground state (28 atoms, 48 k-points, further k-points of its own for the field's response): 37 s on 16 vCPUs (AMD EPYC).", "pydefect, finite-size charge corrections, 15 runs: 2 to 4 s each on 4 vCPUs, summing to 38 s.", "Its runs, timed or not, include those on the perfect crystal, and any on an element, but not those behind its hull of competing phases."]}}